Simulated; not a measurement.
{"formula": "USbSe", "space_group": "P4/nmm", "property": "band gap", "method": {"name": "HSE06, without phonons or spin–orbit coupling", "program": "dft", "known_error": "In our tests HSE06 left no gap in two magnets that are measured to have one of about 1 eV or more."}, "notes": ["The calculation keeps the crystal's symmetry, so it could miss a gap that needs orbitals or charges to order, or atoms to pair.", "The remaining notes are on the crystal's structure and ground state.", "A partly filled 5f shell has several states in r²SCAN, and a calculation can end in one that is up to 0.1 eV per atom above the lowest, with another gap and another ranking of the magnetic orders. In our tests, r²SCAN's volumes for metals with moments on uranium ran from 4% too small to 7% too large.", "DFT can miss strong correlation in the 5f bands of uranium, so the real states at the Fermi level may be quite different.", "r²SCAN+rVV10 can give a metal moments that are too large, or that the real one lacks, and can choose the wrong order."], "caution": "The crystal's structure or ground state is in some doubt; see the notes after the results.", "values": {"band_gap_eV": 0.0}, "structure": {"origin_choice": 2, "cell": {"a": 4.19, "c": 8.856}, "sites": [["U", "2c", 0.25, 0.25, 0.2904], ["Sb", "2a", 0.75, 0.25, 0], ["Se", "2c", 0.25, 0.25, 0.6292]], "relaxed_in": "r²SCAN+rVV10", "starting_structure": "a calculated one from the Materials Project"}, "ground_state": {"method": "r²SCAN+rVV10", "program": "dft", "energy_above_hull_meV_per_atom": 0, "band_gap_eV": 0.0, "band_gap_with_spin_orbit_eV": 0.0, "magnetic_order": "ferromagnetic", "kind_of_order_is_decided_in_this_method": false}, "notes_on_the_results": {"notes": ["Neither spin has a gap at the Fermi level in HSE06.", "The remaining notes are on the crystal's structure and ground state.", "The ground state's moments on uranium are the spins alone, without the orbital moments that spin–orbit coupling brings. The real moments on uranium, and their order, may be quite different, and in many such metals they vanish.", "The magnetic order is undecided, since the lowest states are too close to rank with confidence."]}, "run_times": {"this_property": ["HSE06 single point with band energies, 4 runs (6 atoms, 147 k-points, bands at 11 k-points, spin-polarised): 5.5 to 6.2 min each on 16 vCPUs (AMD EPYC), summing to 23 min.", "PBEsol+U single point, 3 runs (6 atoms, 16 k-points, spin-polarised): 6 to 10 s each on 4 vCPUs (AMD EPYC), summing to 23 s.", "PBEsol+U search for the lowest filling of the orbitals (6 atoms, 16 k-points, spin-polarised, light settings): 1.7 min on 4 vCPUs (Intel Xeon).", "Together these used 6.2 vCPU-hours."]}}